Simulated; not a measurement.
{"formula": "Sr2Au4Al3Sn", "space_group": "P-4m2", "property": "Bader charges", "method": {"name": "r²SCAN, with Bader's analysis of the density", "program": "our DFT code", "known_error": "In our tests on over 100 crystals, our DFT code's and VASP's mean charges of an element differed by 0.01 e in the median, and by about 0.3 e at most, in perchlorates, where our DFT code's match a calculation with all the electrons."}, "notes": ["Sites are numbered by element in the order of the structure's list, and are given only where an element's atoms differ by 0.05 e or more.", "A Bader charge is not an oxidation state: in a salt it's usually smaller, and in an alloy it also counts how the atoms share the space.", "Our own script averages the atoms' charges, and gives any maximum of the density on a bond between two like atoms of a non-metal or metalloid to those atoms.", "Electrons between the atoms, as in an electride, count as an atom's unless the density has a maximum there.", "The values leave out spin–orbit coupling."], "structure": {"cell": {"a": 4.537, "c": 10.737}, "sites": [["Sr", "2g", 0, 0.5, 0.2441], ["Au", "1a", 0, 0, 0], ["Au", "1b", 0.5, 0.5, 0], ["Au", "2g", 0, 0.5, 0.6452], ["Al", "1c", 0.5, 0.5, 0.5], ["Al", "2g", 0, 0.5, 0.883], ["Sn", "1d", 0, 0, 0.5]], "relaxed_in": "r²SCAN", "starting_structure": "a calculated one from the Alexandria database"}, "values": {"mean_charges_e": {"Sr": 1.43, "Au": -1.88, "Al": 1.49, "Sn": 0.2}, "charges_of_unlike_sites_e": {"Au1": -1.78, "Au2": -1.76, "Au3": -1.99, "Al1": 1.17, "Al2": 1.65}, "mean_basin_volumes_Å3": {"Sr": 18.9, "Au": 31.9, "Al": 10.7, "Sn": 23.5}}, "ground_state": {"method": "r²SCAN", "program": "our DFT code", "energy_above_hull_meV_per_atom": 40, "magnetic_order": "none"}, "run_times": {"this_property": ["Our DFT code, r²SCAN single point with Bader charges (10 atoms, 384 k-points): 32 s on 4 vCPUs (AMD EPYC)."]}}